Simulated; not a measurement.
{"formula": "RbCdAuSe2", "space_group": "Cmme", "property": "band gap", "method": {"name": "HSE06, without phonons or spin–orbit coupling, but for the values that name the coupling", "program": "dft", "known_error": "In our tests on 150 semiconductors to which it gave 1 to 4 eV, HSE06 missed the measured gap by 0.3 eV on average, and was up to about 1 eV too narrow in ionic ones."}, "notes": ["The change that spin–orbit coupling makes to the gap is from HSE06 made self-consistent with it.", "In our tests on 16 gaps under 4 eV, HSE06 with the coupling was 0.2 eV narrower than measured on average, and it can be 1 eV narrower in an ionic crystal.", "Coordinates of k are in the reciprocal axes of the conventional cell."], "structure": {"cell": {"a": 6.567, "b": 14.188, "c": 6.124}, "sites": [["Rb", "4g", 0, 0.25, 0.2732], ["Cd", "4a", 0.25, 0, 0], ["Au", "4d", 0, 0, 0.5], ["Se", "8m", 0, 0.1196, 0.7842]], "relaxed_in": "r²SCAN+rVV10", "starting_structure": "a calculated one, made by putting other elements into a structure from the Materials Project or the Crystallography Open Database and relaxing it with the learned potential PET-OMat"}, "values": {"band_gap_eV": 2.55, "gap_type": "indirect", "valence_top_at": "zone-boundary point k = (0, 1, 0.5)", "conduction_bottom_at": "Γ", "least_direct_gap_eV": 2.89, "least_direct_gap_at": "Γ", "band_gap_with_spin_orbit_eV": 2.49, "least_direct_gap_with_spin_orbit_eV": 2.74}, "ground_state": {"method": "r²SCAN+rVV10", "program": "dft", "energy_above_hull_meV_per_atom": 0, "band_gap_eV": 2.06, "band_gap_with_spin_orbit_eV": 1.99, "magnetic_order": "none"}, "run_times": {"this_property": ["HSE06 single point with band energies, 2 runs (10 atoms): 9 s (3×3×3 k-mesh, bands at 1 k-point) and 16 s (36 k-points, bands at 4 k-points) on 16 vCPUs.", "HSE06+SOC single point with band energies (10 atoms, 3×3×3 k-mesh, bands at 1 k-point): 97 s on 32 vCPUs (Intel Xeon).", "Together these used 58 vCPU-minutes."]}}